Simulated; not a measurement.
{"series": "on α-cristobalite SiO₂(101) with 4.9 single silanols per nm²: first M(NMe₂)₃ binds at O–H and loses NMe₂ as HNMe₂; and in this step the radical H takes a hydrogen from the grafted group's NMe₂", "what_changes": "the central atom M", "about": "These values are gathered from the members' own records, and the series may have further members that aren't given here. A pair of members is compared in the methods that have both. The methods disagree on it if two put it in opposite orders, each by more than any stated margin, and it's otherwise too close to tell if one is within that margin. Signs are counted likewise. A percentage is null where the mean size is within the margin. Agreement between methods doesn't show that they're right.", "quantities": [{"quantity": "the barrier from the lowest earlier minimum on the surface to the saddle, in eV", "methods_and_checks": ["Plane-wave PAW DFT on slabs in the DFT code, with no zero-point terms. A learned potential proposed the structures, r²SCAN+rVV10 converged them, and any other method is a single point on those. This sort of step hasn't been checked against measurements. Where 17 of our saddles' energies from the gas were set against experiments, mostly for small molecules on silicon and metals, r²SCAN+rVV10 was off by 0.38 eV on average (70% of their mean size), and too low in 16. On the same structures the error was 0.30 eV (55%) in rev-vdW-DF2, 0.28 eV (51%) in RPBE. RPBE has no dispersion term, so can put a state that dispersion binds, as it does a large adsorbed molecule, far too high. The methods' agreement is therefore also counted without it."], "members": [{"member": "Ga", "note": "Its own record lists a doubt. Its radical was aimed by rule, with no wider search.", "r²SCAN+rVV10": 0.02, "HSE06-D3(BJ)": 0.05, "rev-vdW-DF2": -0.03, "RPBE": -0.03, "ωB97M-V": 0.1}, {"member": "Sb", "note": "Its radical was aimed by rule, with no wider search.", "r²SCAN+rVV10": 0.01, "HSE06-D3(BJ)": 0.03, "rev-vdW-DF2": -0.04, "RPBE": -0.03, "ωB97M-V": 0.08}], "agreement": {"margin": 0.03, "all methods but RPBE": {"on_each_member's_sign": {"agree": 0, "disagree": 1, "too_close_to_tell": 1}, "on_each_pair's_order": {"agree": 0, "disagree": 0, "too_close_to_tell": 1}}, "all methods": {"on_each_member's_sign": {"agree": 0, "disagree": 1, "too_close_to_tell": 1}, "on_each_pair's_order": {"agree": 0, "disagree": 0, "too_close_to_tell": 1}}, "HSE06-D3(BJ) against r²SCAN+rVV10": {"on_each_member's_sign": {"agree": 0, "disagree": 0, "too_close_to_tell": 2}, "on_each_pair's_order": {"agree": 0, "disagree": 0, "too_close_to_tell": 1}, "mean_difference": 0.025, "mean_absolute_difference_as_percent_of_the_mean_size": null, "mean_absolute_difference_in_changes_between_members_as_percent_of_their_mean_size": null}, "rev-vdW-DF2 against r²SCAN+rVV10": {"on_each_member's_sign": {"agree": 0, "disagree": 0, "too_close_to_tell": 2}, "on_each_pair's_order": {"agree": 0, "disagree": 0, "too_close_to_tell": 1}, "mean_difference": -0.05, "mean_absolute_difference_as_percent_of_the_mean_size": null, "mean_absolute_difference_in_changes_between_members_as_percent_of_their_mean_size": null}, "ωB97M-V against r²SCAN+rVV10": {"on_each_member's_sign": {"agree": 0, "disagree": 0, "too_close_to_tell": 2}, "on_each_pair's_order": {"agree": 0, "disagree": 0, "too_close_to_tell": 1}, "mean_difference": 0.075, "mean_absolute_difference_as_percent_of_the_mean_size": null, "mean_absolute_difference_in_changes_between_members_as_percent_of_their_mean_size": null}, "RPBE against r²SCAN+rVV10": {"on_each_member's_sign": {"agree": 0, "disagree": 0, "too_close_to_tell": 2}, "on_each_pair's_order": {"agree": 0, "disagree": 0, "too_close_to_tell": 1}, "mean_difference": -0.045, "mean_absolute_difference_as_percent_of_the_mean_size": null, "mean_absolute_difference_in_changes_between_members_as_percent_of_their_mean_size": null}}}, {"quantity": "the largest rise on the whole way from the reactants to the products, any desorption included, in eV", "methods_and_checks": ["Plane-wave PAW DFT on slabs in the DFT code, with no zero-point terms. A learned potential proposed the structures, r²SCAN+rVV10 converged them, and any other method is a single point on those. This sort of step hasn't been checked against measurements. Where 17 of our saddles' energies from the gas were set against experiments, mostly for small molecules on silicon and metals, r²SCAN+rVV10 was off by 0.38 eV on average (70% of their mean size), and too low in 16. On the same structures the error was 0.30 eV (55%) in rev-vdW-DF2, 0.28 eV (51%) in RPBE. RPBE has no dispersion term, so can put a state that dispersion binds, as it does a large adsorbed molecule, far too high. The methods' agreement is therefore also counted without it."], "members": [{"member": "Ga", "note": "Its own record lists a doubt. Its radical was aimed by rule, with no wider search.", "r²SCAN+rVV10": 0.02, "HSE06-D3(BJ)": 0.1, "rev-vdW-DF2": 0.0, "RPBE": 0.05, "ωB97M-V": 0.25}, {"member": "Sb", "note": "Its radical was aimed by rule, with no wider search.", "r²SCAN+rVV10": 0.05, "HSE06-D3(BJ)": 0.09, "rev-vdW-DF2": 0.05, "RPBE": 0.06, "ωB97M-V": 0.25}], "agreement": {"margin": 0.03, "all methods but RPBE": {"on_each_member's_sign": {"agree": 1, "disagree": 0, "too_close_to_tell": 1}, "on_each_pair's_order": {"agree": 0, "disagree": 0, "too_close_to_tell": 1}}, "all methods": {"on_each_member's_sign": {"agree": 1, "disagree": 0, "too_close_to_tell": 1}, "on_each_pair's_order": {"agree": 0, "disagree": 0, "too_close_to_tell": 1}}, "HSE06-D3(BJ) against r²SCAN+rVV10": {"on_each_member's_sign": {"agree": 1, "disagree": 0, "too_close_to_tell": 1}, "on_each_pair's_order": {"agree": 0, "disagree": 0, "too_close_to_tell": 1}, "mean_difference": 0.06, "mean_absolute_difference_as_percent_of_the_mean_size": 171.4, "mean_absolute_difference_in_changes_between_members_as_percent_of_their_mean_size": 133.3}, "rev-vdW-DF2 against r²SCAN+rVV10": {"on_each_member's_sign": {"agree": 1, "disagree": 0, "too_close_to_tell": 1}, "on_each_pair's_order": {"agree": 0, "disagree": 0, "too_close_to_tell": 1}, "mean_difference": -0.01, "mean_absolute_difference_as_percent_of_the_mean_size": 28.6, "mean_absolute_difference_in_changes_between_members_as_percent_of_their_mean_size": 66.7}, "ωB97M-V against r²SCAN+rVV10": {"on_each_member's_sign": {"agree": 1, "disagree": 0, "too_close_to_tell": 1}, "on_each_pair's_order": {"agree": 0, "disagree": 0, "too_close_to_tell": 1}, "mean_difference": 0.215, "mean_absolute_difference_as_percent_of_the_mean_size": 614.3, "mean_absolute_difference_in_changes_between_members_as_percent_of_their_mean_size": 100.0}, "RPBE against r²SCAN+rVV10": {"on_each_member's_sign": {"agree": 1, "disagree": 0, "too_close_to_tell": 1}, "on_each_pair's_order": {"agree": 0, "disagree": 0, "too_close_to_tell": 1}, "mean_difference": 0.02, "mean_absolute_difference_as_percent_of_the_mean_size": 57.1, "mean_absolute_difference_in_changes_between_members_as_percent_of_their_mean_size": 66.7}}}, {"quantity": "the saddle's energy from the gas, in eV", "methods_and_checks": ["Plane-wave PAW DFT on slabs in the DFT code, with no zero-point terms. A learned potential proposed the structures, r²SCAN+rVV10 converged them, and any other method is a single point on those. This sort of step hasn't been checked against measurements. Where 17 of our saddles' energies from the gas were set against experiments, mostly for small molecules on silicon and metals, r²SCAN+rVV10 was off by 0.38 eV on average (70% of their mean size), and too low in 16. On the same structures the error was 0.30 eV (55%) in rev-vdW-DF2, 0.28 eV (51%) in RPBE. RPBE has no dispersion term, so can put a state that dispersion binds, as it does a large adsorbed molecule, far too high. The methods' agreement is therefore also counted without it."], "members": [{"member": "Ga", "note": "Its own record lists a doubt. Its radical was aimed by rule, with no wider search.", "r²SCAN+rVV10": -0.06, "HSE06-D3(BJ)": 0.1, "rev-vdW-DF2": -0.13, "RPBE": 0.02, "ωB97M-V": 0.25}, {"member": "Sb", "note": "Its radical was aimed by rule, with no wider search.", "r²SCAN+rVV10": -0.08, "HSE06-D3(BJ)": 0.09, "rev-vdW-DF2": -0.17, "RPBE": 0.03, "ωB97M-V": 0.25}], "agreement": {"margin": 0.03, "all methods but RPBE": {"on_each_member's_sign": {"agree": 0, "disagree": 2}, "on_each_pair's_order": {"agree": 0, "disagree": 0, "too_close_to_tell": 1}}, "all methods": {"on_each_member's_sign": {"agree": 0, "disagree": 2}, "on_each_pair's_order": {"agree": 0, "disagree": 0, "too_close_to_tell": 1}}, "HSE06-D3(BJ) against r²SCAN+rVV10": {"on_each_member's_sign": {"agree": 0, "disagree": 2}, "on_each_pair's_order": {"agree": 0, "disagree": 0, "too_close_to_tell": 1}, "mean_difference": 0.165, "mean_absolute_difference_as_percent_of_the_mean_size": 235.7, "mean_absolute_difference_in_changes_between_members_as_percent_of_their_mean_size": null}, "rev-vdW-DF2 against r²SCAN+rVV10": {"on_each_member's_sign": {"agree": 2, "disagree": 0}, "on_each_pair's_order": {"agree": 0, "disagree": 0, "too_close_to_tell": 1}, "mean_difference": -0.08, "mean_absolute_difference_as_percent_of_the_mean_size": 114.3, "mean_absolute_difference_in_changes_between_members_as_percent_of_their_mean_size": null}, "ωB97M-V against r²SCAN+rVV10": {"on_each_member's_sign": {"agree": 0, "disagree": 2}, "on_each_pair's_order": {"agree": 0, "disagree": 0, "too_close_to_tell": 1}, "mean_difference": 0.32, "mean_absolute_difference_as_percent_of_the_mean_size": 457.1, "mean_absolute_difference_in_changes_between_members_as_percent_of_their_mean_size": null}, "RPBE against r²SCAN+rVV10": {"on_each_member's_sign": {"agree": 0, "disagree": 0, "too_close_to_tell": 2}, "on_each_pair's_order": {"agree": 0, "disagree": 0, "too_close_to_tell": 1}, "mean_difference": 0.095, "mean_absolute_difference_as_percent_of_the_mean_size": 135.7, "mean_absolute_difference_in_changes_between_members_as_percent_of_their_mean_size": null}}}, {"quantity": "the adsorption energy, in eV", "methods_and_checks": ["Plane-wave PAW DFT on slabs in the DFT code, with no zero-point terms. A learned potential proposed the structures, r²SCAN+rVV10 converged them, and any other method is a single point on those. This sort of step hasn't been checked against measurements. Where 17 of our saddles' energies from the gas were set against experiments, mostly for small molecules on silicon and metals, r²SCAN+rVV10 was off by 0.38 eV on average (70% of their mean size), and too low in 16. On the same structures the error was 0.30 eV (55%) in rev-vdW-DF2, 0.28 eV (51%) in RPBE. RPBE has no dispersion term, so can put a state that dispersion binds, as it does a large adsorbed molecule, far too high. The methods' agreement is therefore also counted without it."], "members": [{"member": "Ga", "note": "Its own record lists a doubt. Its radical was aimed by rule, with no wider search.", "r²SCAN+rVV10": -0.07, "HSE06-D3(BJ)": 0.05, "rev-vdW-DF2": -0.1, "RPBE": 0.05, "ωB97M-V": 0.15}, {"member": "Sb", "note": "Its radical was aimed by rule, with no wider search.", "r²SCAN+rVV10": -0.09, "HSE06-D3(BJ)": 0.05, "rev-vdW-DF2": -0.13, "RPBE": 0.06, "ωB97M-V": 0.17}], "agreement": {"margin": 0.03, "all methods but RPBE": {"on_each_member's_sign": {"agree": 0, "disagree": 2}, "on_each_pair's_order": {"agree": 0, "disagree": 0, "too_close_to_tell": 1}}, "all methods": {"on_each_member's_sign": {"agree": 0, "disagree": 2}, "on_each_pair's_order": {"agree": 0, "disagree": 0, "too_close_to_tell": 1}}, "HSE06-D3(BJ) against r²SCAN+rVV10": {"on_each_member's_sign": {"agree": 0, "disagree": 2}, "on_each_pair's_order": {"agree": 0, "disagree": 0, "too_close_to_tell": 1}, "mean_difference": 0.13, "mean_absolute_difference_as_percent_of_the_mean_size": 162.5, "mean_absolute_difference_in_changes_between_members_as_percent_of_their_mean_size": null}, "rev-vdW-DF2 against r²SCAN+rVV10": {"on_each_member's_sign": {"agree": 2, "disagree": 0}, "on_each_pair's_order": {"agree": 0, "disagree": 0, "too_close_to_tell": 1}, "mean_difference": -0.035, "mean_absolute_difference_as_percent_of_the_mean_size": 43.8, "mean_absolute_difference_in_changes_between_members_as_percent_of_their_mean_size": null}, "ωB97M-V against r²SCAN+rVV10": {"on_each_member's_sign": {"agree": 0, "disagree": 2}, "on_each_pair's_order": {"agree": 0, "disagree": 0, "too_close_to_tell": 1}, "mean_difference": 0.24, "mean_absolute_difference_as_percent_of_the_mean_size": 300.0, "mean_absolute_difference_in_changes_between_members_as_percent_of_their_mean_size": null}, "RPBE against r²SCAN+rVV10": {"on_each_member's_sign": {"agree": 0, "disagree": 2}, "on_each_pair's_order": {"agree": 0, "disagree": 0, "too_close_to_tell": 1}, "mean_difference": 0.135, "mean_absolute_difference_as_percent_of_the_mean_size": 168.8, "mean_absolute_difference_in_changes_between_members_as_percent_of_their_mean_size": null}}}, {"quantity": "the reaction energy, in eV", "methods_and_checks": ["Plane-wave PAW DFT on slabs in the DFT code, with no zero-point terms. A learned potential proposed the structures, r²SCAN+rVV10 converged them, and any other method is a single point on those. This sort of step hasn't been checked against measurements. Where 17 of our saddles' energies from the gas were set against experiments, mostly for small molecules on silicon and metals, r²SCAN+rVV10 was off by 0.38 eV on average (70% of their mean size), and too low in 16. On the same structures the error was 0.30 eV (55%) in rev-vdW-DF2, 0.28 eV (51%) in RPBE. RPBE has no dispersion term, so can put a state that dispersion binds, as it does a large adsorbed molecule, far too high. The methods' agreement is therefore also counted without it."], "members": [{"member": "Ga", "note": "Its own record lists a doubt. Its radical was aimed by rule, with no wider search.", "r²SCAN+rVV10": -0.79, "HSE06-D3(BJ)": -0.64, "rev-vdW-DF2": -0.89, "RPBE": -0.84, "ωB97M-V": -0.66}, {"member": "Sb", "note": "Its radical was aimed by rule, with no wider search.", "r²SCAN+rVV10": -0.67, "HSE06-D3(BJ)": -0.46, "rev-vdW-DF2": -0.79, "RPBE": -0.74, "ωB97M-V": -0.46}], "agreement": {"margin": 0.03, "all methods but RPBE": {"on_each_member's_sign": {"agree": 2, "disagree": 0}, "on_each_pair's_order": {"agree": 1, "disagree": 0}}, "all methods": {"on_each_member's_sign": {"agree": 2, "disagree": 0}, "on_each_pair's_order": {"agree": 1, "disagree": 0}}, "HSE06-D3(BJ) against r²SCAN+rVV10": {"on_each_member's_sign": {"agree": 2, "disagree": 0}, "on_each_pair's_order": {"agree": 1, "disagree": 0}, "mean_difference": 0.18, "mean_absolute_difference_as_percent_of_the_mean_size": 24.7, "mean_absolute_difference_in_changes_between_members_as_percent_of_their_mean_size": 50.0}, "rev-vdW-DF2 against r²SCAN+rVV10": {"on_each_member's_sign": {"agree": 2, "disagree": 0}, "on_each_pair's_order": {"agree": 1, "disagree": 0}, "mean_difference": -0.11, "mean_absolute_difference_as_percent_of_the_mean_size": 15.1, "mean_absolute_difference_in_changes_between_members_as_percent_of_their_mean_size": 16.7}, "ωB97M-V against r²SCAN+rVV10": {"on_each_member's_sign": {"agree": 2, "disagree": 0}, "on_each_pair's_order": {"agree": 1, "disagree": 0}, "mean_difference": 0.17, "mean_absolute_difference_as_percent_of_the_mean_size": 23.3, "mean_absolute_difference_in_changes_between_members_as_percent_of_their_mean_size": 66.7}, "RPBE against r²SCAN+rVV10": {"on_each_member's_sign": {"agree": 2, "disagree": 0}, "on_each_pair's_order": {"agree": 1, "disagree": 0}, "mean_difference": -0.06, "mean_absolute_difference_as_percent_of_the_mean_size": 8.2, "mean_absolute_difference_in_changes_between_members_as_percent_of_their_mean_size": 16.7}}}]}